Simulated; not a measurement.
{"title": "Electromigration: the electrons' wind on Ni as it jumps into a vacancy of Ni5Al3", "method": "Plane-wave PAW DFT, at 570 eV with a Fermi–Dirac smearing of 0.1 eV and no spin–orbit coupling, in a cell of 128 sites at the cold lattice. r²SCAN relaxed this named jump's ends, from shaken starts, and its path, by a nudged elastic band of five images that also tried three routes to the side, and searched its start and top for lower electronic states. Other routes through the crystal weren't searched here. On a spline through that band, and with no further relaxation, 9 images gave self-consistent Hamiltonians on 4×4×4 k-points, which the program projected on s, p and d orbitals on 2×2×2. The highest energy is that of a parabola through the top three. The wind is from our own script, and not from that program. It sets each Hamiltonian into the infinite crystal, solves for the scattered waves at the Fermi level (broadened by 0.06 eV) to all orders, fills them as a current would with one relaxation time for all, and sums their work on the atom and its yielding neighbours. Between images it interpolates the Hamiltonians by a cubic, and takes more points of that wherever the force peaks. PBEsol, RPBE and LAK take the same path, scaled to each one's own volume of the crystal, and start from the same spin state. This is a jump in the bulk, whereas atoms in a thin line mostly move along its boundaries and faces. LAK's energies aren't given.", "our tests": "From cells of 64 sites to ones of 108 or 125, r²SCAN's K changed by 1 to 11% for the own atoms of Al, Cu and Mo, by 9 µΩ·cm (over half of a value near zero) for Rh's, and by 40% for Ni in NiAl. From about 100 sites to twice as many, it changed by 7% for that jump and by 4% for one of Al in CuAl2. Twice as many images changed it by 2% or less for Mn in Cu and Nb in Al3Nb, by 3 and 12 µΩ·cm (17% and nearly all, of values near zero) for Ir in IrAl and Rh in RhSi, and by 6 to 48% for Co in Cu, Rh, Ir, W and Co2Si, whose electronic state seems to switch on the way. A band of 11 images changed it by at most 5% in five crooked jumps, and twice the broadening raised Mo's by 11%. On unrelaxed jumps in PBEsol, a rough second route through the program's own linear response gave the force at the top within about 15% in Cu and Al and 35% in Mo. The single relaxation time is untested, and matters most where electrons and holes nearly cancel.", "lab check": "This method missed its lab check. Against 14 firmly measured effective charges times resistivities, nearly all in noble or simple metals, the main method had the wrong sign in 1 (sodium, whose cold cell distorted), and erred by a factor of 1.7 on average, with a wrong sign counted as tenfold. Against 14 less certain ones it had the wrong sign in 4, and the factor was 3.3. In transition metals its sign was wrong in 3 of 4. Most measurements include the direct force, and laboratories differ severalfold. We found none for Ru, Mo, Rh, Ir, W or a compound.", "host": {"formula": "Ni5Al3", "structure": "space group Cmmm", "space group": "Cmmm (65)", "a, b and c in r²SCAN, Å": [6.561, 7.413, 3.732]}, "jump": {"sites": "from the Ni site 2a to the Ni site 4e", "length, Å": 2.47, "in units of a, b and c": [0.25, 0.25, 0.0], "its path, in r²SCAN": "With its copies this jump leads only within layers. By itself it then carries matter only that way, so K along the jump needn't be that of the drift."}, "result": {"about": "K is the current's work over the whole jump, divided by the jump's length, the charge e and the current density. It's negative where the atom is pushed along the electrons' flow, towards the anode, and K over the metal's resistivity is the wind's part of this jump's effective charge Z*. The field's direct force isn't in it. An element's measured Z* combines all the jumps that carry it through the crystal, and a solute's also has the flow of vacancies around it.", "the wind's coefficient K, in µΩ·cm, for a current along the jump": {"r²SCAN": -212, "PBEsol": -209, "RPBE": -213, "LAK": -214}, "K with the Fermi level 0.05 eV lower and higher, in r²SCAN": [-217, -206], "direction": "As calculated, with the current along the jump, the wind pushes it along the electrons' flow in each method, and their range is 2% of their mean. K's real sign may be the opposite, since this method often had the wrong sign against the few, uncertain measurements in transition metals.", "K for other currents, over the jump's length in their direction, in r²SCAN": {"along a": -263, "along b": -172}, "the size of its mean force at 10 MA/cm², in r²SCAN, eV/µm": 0.21, "the highest energy over the start, with no current, eV": {"r²SCAN": 1.3, "PBEsol": 1.25, "RPBE": 1.08}, "rates": {"about": "The common logarithm of (kT/h) exp(−E/kT), per second, for this jump once the vacancy is there, with the highest energy as E. The prefactor is assumed, so it may be a power of ten or two off. In our tests, larger cells changed such barriers by up to 7%, or by up to about 2.5 powers of ten at 105 °C.", "105 °C": {"r²SCAN": -4.4, "PBEsol": -3.8, "RPBE": -1.5}, "400 °C": {"r²SCAN": 3.4, "PBEsol": 3.8, "RPBE": 5.1}}, "the highest energy over the end, for the jump back, eV": {"r²SCAN": 1.08, "PBEsol": 0.96, "RPBE": 0.87}}, "along the path, in r²SCAN": {"the atom's progress along the jump at each image, Å": [0.07, 0.28, 0.58, 0.94, 1.28, 1.63, 1.97, 2.26, 2.45], "energy at each image, eV": [0.0, 0.12, 0.51, 1.04, 1.29, 1.12, 0.66, 0.33, 0.22], "K in each stretch between images, µΩ·cm": [-21, -64, -195, -382, -447, -295, -116, -55], "its nearest atoms in r²SCAN, Å": {"at the start": ["1 Ni at 2.45", "2 Al at 2.46", "1 Ni at 2.48", "2 Al at 2.51", "1 Ni at 2.52", "2 Ni at 2.61", "2 Ni at 2.62"], "at the top": ["2 Al at 2.32", "2 Ni at 2.42", "1 Al at 2.45", "1 Ni at 2.65", "1 Al at 2.69", "1 Ni at 2.75"]}, "the whole defect's resistivity, µΩ·cm per at.%": {"by our script, with Ziman's formula, along the jump": {"at the start": 26.1, "at the middle image": 46.1}, "at the start, as a mean over directions": {"by that formula": 19.6, "by the program's own solver, in r²SCAN": 16.1}}}, "series": ["The electrons' wind on the host atoms in conductors for wiring"], "structures, in r²SCAN": {"crystal": {"primitive vectors, Å": [[0.0, 0.0, 3.7325], [3.2806, -3.7065, 0.0], [3.2806, 3.7065, 0.0]], "atoms, Å": ["Al 3.2806 0 0", "Al 3.2806 -2.067 1.8662", "Al 3.2806 2.067 1.8662", "Ni 0 0 0", "Ni 1.6403 1.8533 0", "Ni 1.6403 -1.8533 0", "Ni 1.8121 0 1.8662", "Ni 4.749 0 1.8662"], "supercell, in primitive vectors": [[2, 0, 2], [-2, 2, 0], [-2, 0, 2]]}, "the jump's two sites, Å": [[0.0, 0.0, 0.0], [1.6403, 1.8533, 0.0]], "the atom and its nearest at the start, from its first site": ["Ni 0.085 0.016 0", "Ni 1.633 -1.88 0", "Al 0.087 1.64 -1.848", "Al 0.087 1.64 1.848", "Ni -1.565 1.863 0", "Al 0.012 -1.655 1.877", "Al 0.012 -1.655 -1.877", "Ni -1.615 -1.841 0", "Ni 1.821 -0.062 -1.941", "Ni 1.821 -0.062 1.942", "Ni -1.763 0.016 1.857", "Ni -1.763 0.016 -1.858", "Al 3.137 0.038 0", "Al -3.249 0.018 0", "Al 0.15 3.667 0", "Al 0.003 -3.716 0", "Ni 0.013 -0.014 3.744", "Ni 0.013 -0.014 -3.744", "Al 3.2 2.065 1.848", "Al 3.2 2.064 -1.848"], "the atom and its nearest at the top, from its first site": ["Ni 0.953 0.907 0", "Al 0.003 1.623 -1.995", "Al 0.003 1.624 1.995", "Ni 1.866 -0.064 -2.022", "Ni 1.865 -0.064 2.023", "Al 3.236 0.009 0", "Ni -1.54 1.807 0", "Al 0.214 3.498 0", "Ni 1.59 -1.768 0", "Al 3.192 2.032 1.834", "Al 3.192 2.032 -1.834", "Al 0.007 -1.577 -1.861", "Al 0.008 -1.578 1.862", "Ni 1.469 3.728 -1.964", "Ni 1.469 3.728 1.963", "Ni -1.82 0.004 1.904", "Ni -1.821 0.005 -1.904", "Ni 3.188 3.659 0", "Ni -1.596 -1.811 0", "Ni 1.673 1.837 3.791", "Ni 1.673 1.837 -3.791"]}, "run_times": ["r²SCAN relaxation of the perfect crystal (8 atoms): 43 s on 8 vCPUs (Intel Xeon).", "r²SCAN relaxations and nudged elastic band in the DFT code (127 atoms): 3,367 s on 16 vCPUs (AMD EPYC).", "r²SCAN single points along a jump, with their models in local orbitals, in the DFT code (127 atoms): 5,978 s on 32 vCPUs (Intel Xeon).", "PBEsol stresses of the perfect crystal, for its volume, in the DFT code (8 atoms): 118 s on 8 vCPUs (Intel Xeon).", "PBEsol single points along a jump, with their models in local orbitals, in the DFT code (127 atoms): 1,698 s on 32 vCPUs (AMD EPYC).", "RPBE stresses of the perfect crystal, for its volume, in the DFT code (8 atoms): 117 s on 8 vCPUs (Intel Xeon).", "RPBE single points along a jump, with their models in local orbitals, in the DFT code (127 atoms): 2,224 s on 32 vCPUs (AMD EPYC).", "LAK stresses of the perfect crystal, for its volume, in the DFT code (8 atoms): 35 s on 8 vCPUs (AMD EPYC).", "LAK single points along a jump, with their models in local orbitals, in the DFT code (127 atoms): 4,559 s on 32 vCPUs (AMD EPYC 9755).", "r²SCAN residual resistivity in the DFT code (127 atoms): 330 s on 16 vCPUs (AMD EPYC)."]}